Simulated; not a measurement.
{"formula": "Li2PbThSe4", "space_group": "P2/m", "property": "orbital make-up of the electronic states", "method": {"name": "r²SCAN+rVV10, with Löwdin's projections of the states", "program": "our DFT code", "known_error": "In our tests on 61 crystals, our DFT code and VASP agreed within 0.05 eV on a centre and 1 point on a share nine times in ten, but another choice of orbitals often changes a share by 10 to 60% of itself, and typically moves a centre by 0.1 eV, or by 0.3 for an early metal's d and 0.7 for a metal's p."}, "notes": ["Our DFT code projects the states on free atoms' orbitals, made orthogonal by Löwdin's method, and our own script averages over energy, so counts and shares are approximate.", "A shell's centre is the mean energy of the middle 80% of its filled states, over all its element's atoms, and its marks are the means around their 10% and 90% points. Its count includes its share of the bonds, so a formally empty shell has one too.", "Energies are from the valence-band top, and states are counted down to −12 eV, or −17 for Pb 6s, Pb 6p, Th 6d and Se 4p. A shell may have gaps between its marks, so its centre is a mean and needn't be a level. Weight in a distant band can pull a mark far out, and the centre too.", "The shares of the highest filled and the lowest empty state are means over any states that are degenerate with them. Those within 0.3 eV can differ, since a flatter band nearby can outweigh that state.", "In reality the 5f states of Th are much changed by spin–orbit coupling and by correlation, which are left out, so their figures are only a rough guide.", "The rest of the states lies in shells that aren't named, such as most elements' outer s, or in no orbital, as between the atoms. Most metals' empty p shells aren't projected on, so their neighbours' counts and shares take in part of that weight.", "The d shell of Th is wide enough to take in part of the neighbours' states, so its weight in the filled states can be too high.", "The f shell of Th is empty in the free atom, so its count is mixed in from other states, and its weight in the filled states depends much on the projection.", "r²SCAN puts the empty f levels of Th too low, so their share of the lowest empty states can be too high.", "These states are calculated without spin–orbit coupling, which would split Pb 6p, Se 4p, Th 5f and Th 6d."], "caution": "The crystal's structure or ground state is in some doubt; see the notes after the results.", "structure": {"cell": {"a": 6.873, "b": 4.225, "c": 7.35, "beta": 110.06}, "sites": [["Li", "1a", 0, 0, 0], ["Li", "1f", 0, 0.5, 0.5], ["Pb", "1e", 0.5, 0.5, 0], ["Th", "1g", 0.5, 0, 0.5], ["Se", "2m", 0.2367, 0, 0.731], ["Se", "2n", 0.2395, 0.5, 0.2582]], "relaxed_in": "r²SCAN+rVV10", "starting_structure": "a calculated one from the Alexandria database"}, "values": {"filled_shells": {"Pb 6s": {"electrons_per_atom": 2.0, "centre_eV": -6.83, "lower_mark_eV": -9.2, "upper_mark_eV": -0.8}, "Pb 6p": {"electrons_per_atom": 1.6, "centre_eV": null, "lower_mark_eV": null, "upper_mark_eV": -1.7}, "Th 6d": {"electrons_per_atom": 2.3, "centre_eV": null, "lower_mark_eV": null, "upper_mark_eV": -1.3}, "Th 5f": {"electrons_per_atom": 0.6, "centre_eV": -1.67, "lower_mark_eV": -3.2, "upper_mark_eV": -0.8}, "Se 4p": {"electrons_per_atom": 4.7, "centre_eV": -2.26, "lower_mark_eV": -3.7, "upper_mark_eV": -0.9}}, "shares_within_0.3_eV_of_the_valence_band_top_percent": {"Se 4p": 71, "Pb 6s": 17, "Th 6d": 6, "Th 5f": 3, "Pb 6p": 1, "the rest": 2}, "shares_within_0.3_eV_of_the_conduction_band_bottom_percent": {"Th 6d": 73, "Se 4p": 10, "Th 5f": 7, "the rest": 9}, "shares_of_the_highest_filled_state_percent": {"Se 4p": 73, "Pb 6s": 17, "Th 6d": 4, "Th 5f": 4, "the rest": 2}, "shares_of_the_lowest_empty_state_percent": {"Th 6d": 81, "Se 4p": 9, "the rest": 10}}, "ground_state": {"method": "r²SCAN+rVV10", "program": "our DFT code", "energy_above_hull_meV_per_atom": 39, "magnetic_order": "none"}, "repeats": [{"of": "the analysis of the shells", "report": ["Where the record gives no value, any figure that this repeat has for it isn't a value either.", "Our own script projected VASP's r²SCAN+rVV10 states of our DFT code's structure on free atoms' orbitals, made orthogonal by Löwdin's method, so counts and shares are approximate.", "Filled states per atom, of the shells that this analysis covers, with their centre, and in brackets their mean energies around the 10% and the 90% mark: Pb 6s, 2.0 electrons at −6.84 eV (−9.23 to −0.78); Pb 6p, 1.6 electrons at −3.81 eV (−11.63 to −1.66); Th 6d, 2.3 electrons at −3.77 eV (−12.11 to −1.36); Th 5f, 0.6 electrons at −1.67 eV (−3.19 to −0.81); Se 4p, 4.7 electrons at −2.26 eV (−3.72 to −0.94).", "Energies are from the valence-band top, and states are counted down to −12 eV, or −17 for Pb 6s, Pb 6p, Th 6d and Se 4p. A shell may have gaps between its marks, and a little weight in a distant band can pull either one far out. The d shell of Th is wide enough to take in part of its neighbours' states, so its count can be too high. The f shell of Th is empty in the free atom, so what is counted in it is mixed in from other states, and depends much on the projection."]}, {"of": "the analysis of the band edges", "report": ["Where the record gives no value, any figure that this repeat has for it isn't a value either.", "Our own script projected VASP's r²SCAN+rVV10 states of our DFT code's structure on free atoms' orbitals, made orthogonal by Löwdin's method, so counts and shares are approximate.", "States within 0.3 eV of the valence-band top: 71% Se 4p, 17% Pb 6s, 6% Th 6d, 3% Th 5f and 1% Pb 6p. The highest filled state itself is 73% Se 4p, 17% Pb 6s, 4% Th 6d and 3% Th 5f. The d shell of Th is wide enough to take in part of its neighbours' states, so its share can be too high. The f shell of Th is empty in the free atom, so its share depends much on the projection.", "States within 0.3 eV of the conduction-band bottom: 74% Th 6d, 10% Se 4p, 7% Th 5f and 9% in other orbitals. The lowest empty state itself is 81% Th 6d, 9% Se 4p and 10% in other orbitals.", "The analysis covers only Pb 6s, Pb 6p, Th 6d, Th 5f and Se 4p, so any other shell, such as the s of Li and Th, counts among the other orbitals, however large its part.", "In reality the 5f states of Th are much changed by spin–orbit coupling and by correlation, which are left out, so their figures are only a rough guide."]}], "notes_on_the_results": {"notes": ["Part of Pb 6p lies far down, among the s bands, which pull its lower mark down to −11.9 eV, and can pull its centre too, which comes out at −3.87 eV, so neither is given as a value.", "Part of Th 6d lies far down, among the s bands, which pull its lower mark down to −12.2 eV, and can pull its centre too, which comes out at −3.79 eV, so neither is given as a value.", "The remaining notes are on the crystal's structure and ground state.", "Spin–orbit coupling narrows the gap in r²SCAN+rVV10 little, if at all. In our tests on such compounds of Pb, Bi or Po, that gap was typically 20 to 30% narrower than HSE06's, which may itself be too wide."]}, "run_times": {"this_property": ["Our DFT code, r²SCAN+rVV10 single point with density of states (8 atoms, 96 k-points, 936-point k-mesh for the density of states): 24 s on 16 vCPUs (Intel Xeon)."]}}